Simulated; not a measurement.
{"formula": "PtCu3", "space_group": "Pm-3m", "property": "relaxed structure and ground state", "method": {"name": "r²SCAN0", "program": "dft", "in_general": "The crystal is relaxed with density functional theory in a plane-wave PAW code, using r²SCAN0, a hybrid of r²SCAN with a quarter of exact exchange, with spin. DFT starts from a learned potential's guess (PET-MAD or PET-OMat) where that lies near the starting structure, and from the starting structure too where the guess goes far. A few collinear magnetic orders are tried wherever a moment survives, and the relaxation keeps the starting symmetry unless such an order lowers it. All this is at 0 K, for perfectly ordered crystals, without zero-point energy, spin–orbit coupling, a Hubbard U or long-range dispersion forces. Here r²SCAN relaxes each crystal first and searches its magnetic orders. r²SCAN0 then relaxes it again on a coarser k-mesh, and its energy is corrected to the usual mesh by the change that r²SCAN shows between the two. In HSE06, where we tested it, that leaves an error of about 2 meV per atom in an insulator, and up to 20 in a metal. Where both functionals give a crystal no moments and a gap of over 0.15 eV, and r²SCAN shows that the coarser mesh displaces its structure, that is corrected in the same way."}, "notes": ["r²SCAN0 began from r²SCAN's result, and ran on a coarser k-mesh. Its energy is corrected to the usual mesh by the change that r²SCAN shows between the two, which in a metal leaves it uncertain by 5 to 20 meV per atom."], "caution": "Some of these results are doubtful; see the notes after them.", "structure": {"cell": {"a": 3.686}, "sites": [["Pt", "1a", 0, 0, 0], ["Cu", "3c", 0, 0.5, 0.5]], "relaxed_in": "r²SCAN0", "starting_structure": "a calculated one from the Materials Project", "before_relaxation": {"space_group": "Pm-3m", "cell": {"a": 3.683}, "sites": [["Pt", "1a", 0, 0, 0], ["Cu", "3c", 0, 0.5, 0.5]]}}, "values": {"volume_Å3_per_atom": 12.52, "density_g_per_cm3": 12.79, "band_gap_eV": 0.0, "magnetic_order": "none"}, "notes_on_the_results": {"notes": ["Relaxed PtCu₃: space group Pm-3m, 4 atoms in the primitive cell, 12.52 Å³ per atom, 12.79 g/cm³", "Neighbours: Pt has 12 Cu at 2.61 Å [cuboctahedron]. Cu has 4 Pt at 2.61 Å and 8 Cu at 2.61 Å [cuboctahedron]. The shortest Pt–Pt distance is 3.69 Å.", "Formation energy: −0.225 eV per atom, from fcc Pt (space group Fm-3m; taken without spin, since in our test a weakly magnetic state that lay 0.09 eV per atom lower on a coarse k-mesh couldn't be kept through a relaxation) and fcc Cu (space group Fm-3m).", "Magnetism: no moments. No lower state with moments came from a search in r²SCAN, or from a start with high spins in r²SCAN0.", "r²SCAN had relaxed the crystal to 12.50 Å³ per atom.", "Band gap (r²SCAN0): none, so it is a metal."], "on_the_method": {"caveats": ["Formation energy: −0.225 eV per atom, from fcc Pt (space group Fm-3m; taken without spin, since in our test a weakly magnetic state that lay 0.09 eV per atom lower on a coarse k-mesh couldn't be kept through a relaxation) and fcc Cu (space group Fm-3m)."]}}, "run_times": {"this_calculation": ["r²SCAN single point, 6 runs (4 atoms): from 3 s (686 k-points, spin-polarised, light settings) to 16 s (256 k-points, spin-polarised) on 4 vCPUs, summing to 40 s.", "r²SCAN relaxation, 2 runs (4 atoms): 4 s (686 k-points, 4 steps) and 18 s (4,394 k-points, 2 steps) on 4 vCPUs (Intel Xeon).", "r²SCAN0 single point, 3 runs (4 atoms, 500 k-points): from 46 s to 1.9 min (spin-polarised) on 16 vCPUs, summing to 4.1 min.", "r²SCAN0 relaxation (4 atoms, 500 k-points, 3 steps): 77 s on 16 vCPUs (AMD EPYC).", "Together these used 90 vCPU-minutes."]}}